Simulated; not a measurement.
{"formula": "Ca8GaSn2", "space_group": "C2/m", "property": "magnetic ground state among collinear orders", "method": {"name": "r²SCAN", "program": "dft", "known_error": "On metals with no moment on V to Ni or in an f shell in our tests, it told rightly whether a magnet has a net moment or is an antiferromagnet in 4 of 7, gave moments to 7 of 18 that have no magnetic order, and made weak magnets' moments several times too large. Its competing phases and elements may have used any of our builds. Put on one zero, their energies agreed within 0.13 meV per atom in nine of ten, but about one magnetic run in fifty ended in another state."}, "notes": ["The moments are spins alone, and a site's is that within a sphere whose radius is about 0.4 of its atom's shortest bond.", "A label such as Ca1 counts that element's sites, in the structure's order.", "The values with spin–orbit coupling rest on a further run, with no atom moved and the spins started along c. All the others leave it out.", "The polarisation is averaged over about 0.1 eV."], "caution": "Some of these results are doubtful; see the notes after them.", "structure": {"cell": {"a": 19.304, "b": 5.31, "c": 7.276, "beta": 107.23}, "sites": [["Ca", "4i", 0.094, 0, 0.4352], ["Ca", "4i", 0.1547, 0, 0.9535], ["Ca", "4i", 0.292, 0, 0.7043], ["Ca", "4i", 0.4746, 0, 0.2096], ["Ga", "2a", 0, 0, 0], ["Sn", "4i", 0.3144, 0, 0.2873]], "relaxed_in": "r²SCAN", "starting_structure": "a calculated one from the Alexandria database"}, "values": {"magnetic_order": "ferromagnetic", "kind_of_order_is_decided_in_this_method": true, "net_moment_μB_per_formula_unit": 1.83, "magnetisation_T": 0.06, "site_moments_μB": {"Ca1": 0.08, "Ca2": 0.05, "Ca3": 0.1, "Ca4": 0.07, "Ga": -0.07}, "spin_polarisation_at_fermi_level_percent": 30, "with_spin_orbit": {"net_spin_moment_μB_per_formula_unit": 1.82}, "without_it_on_the_same_k_points": {"net_spin_moment_μB_per_formula_unit": 1.82}, "list_of_orders": [{"order": "parallel spins", "energy_meV_per_magnetic_atom": 0}, {"order": "no moments", "energy_meV_per_magnetic_atom": 8.7}]}, "ground_state": {"method": "r²SCAN", "program": "dft", "energy_above_hull_meV_per_atom": 52}, "notes_on_the_results": {"notes": ["By their coarse meshes of k-points, the list's energies can be several meV off.", "DFT often gives a metal weak moments that the real one lacks, so this one's may not be real.", "This is the lowest state found from eight collinear starts. The list's distances and energies, per Ca or Ga atom, are from rougher runs with fewer k-points, on the structure relaxed from parallel spins. With the two compared states relaxed and with the full k-points, the best other state lies 6.1 meV per Ca or Ga atom higher."]}}